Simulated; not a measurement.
{"formula": "YScN2", "space_group": "P4/mmm", "property": "spin–orbit splittings at the band edges", "method": {"name": "r²SCAN with spin–orbit coupling", "program": "dft", "known_error": "In our tests on 11 semiconductors with no atom heavier than tellurium, r²SCAN's split-off energies were typically 5% under the measured ones (in Carrier and Wei, arXiv:cond-mat/0403409), while its gaps are usually too narrow, and its spin splittings have had only one test against measurement (Sakano et al., arXiv:1205.3005)."}, "notes": ["The bands, and so the gap, were made self-consistent with spin–orbit coupling, with no atom moved.", "The crystal has an inversion, which with time reversal keeps every level twofold, so no band's spins are split."], "caution": "The crystal's structure or ground state is in some doubt; see the notes after the results.", "values": {"r²SCAN_gap_without_the_coupling_eV": 0.43, "r²SCAN_gap_with_the_coupling_eV": 0.4, "valence_top_at": "Γ", "conduction_bottom_at": "Γ", "valence_split_off_energy_eV": 0.063, "valence_spin_splitting_meV": 0, "valence_spin_splitting_coefficient_α_eV_Å": 0, "conduction_spin_splitting_meV": 0, "conduction_spin_splitting_coefficient_α_eV_Å": 0}, "structure": {"cell": {"a": 3.34, "c": 4.71}, "sites": [["Y", "1a", 0, 0, 0], ["Sc", "1d", 0.5, 0.5, 0.5], ["N", "1b", 0, 0, 0.5], ["N", "1c", 0.5, 0.5, 0]], "relaxed_in": "r²SCAN", "starting_structure": "a calculated one from the Open Quantum Materials Database"}, "ground_state": {"method": "r²SCAN", "program": "dft", "energy_above_hull_meV_per_atom": 97, "magnetic_order": "none"}, "notes_on_the_results": {"notes": ["Without the coupling, the valence edge at Γ has three levels within 8.4 meV. With it, the second pair of levels there lies 4.7 meV lower than the first, and the third 65 meV lower. That fits one threefold level which the crystal field has split, with a split-off energy of 63 meV, though the levels' orbitals weren't examined.", "Without the coupling, the conduction edge isn't a threefold level that lies clear of the other bands, so it gets no split-off energy.", "The remaining notes are on the crystal's structure and ground state.", "Another structure of this formula, one from the Materials Project in space group R-3m, lies 39 meV per atom below the crystal.", "In r²SCAN, a gap as narrow as this crystal's is often half the real one, or less."]}, "run_times": {"this_property": ["r²SCAN+SOC single point with band energies (4 atoms, 256 k-points, with a search for the band edges over many further k-points): 9 s on 4 vCPUs (AMD EPYC)."]}}